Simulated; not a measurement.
{"formula": "SrMg4Pd", "space_group": "Pmma", "property": "relaxed structure and formation energy", "method": {"name": "r²SCAN", "program": "dft", "known_error": "On alloys and other crystals with few anions or none in our tests, it missed measured formation enthalpies by 0.05 eV per atom and volumes by 1.5% on average. Its competing phases and elements may have used any of our builds. Put on one zero, their energies agreed within 0.13 meV per atom in nine of ten, but about one magnetic run in fifty ended in another state."}, "notes": ["A learned potential took the relaxation's first steps, and DFT finished it. No distortion of lower symmetry was looked for, except any that an order of spins or orbitals brings, so the crystal may be unstable against one.", "The hull is built from a list of measured and predicted phases of these elements, in the same method. Most of those were relaxed by a learned potential and then loosely by DFT, which in a few left the potential's cell as it was.", "In our tests the cohesive energies of 22 transition metals missed by 0.4 eV per atom on average, and a compound carries its elements' errors in proportion.", "The states at the Fermi level are averaged over about 0.1 eV.", "A label such as Mg1 counts that element's sites, in the structure's order.", "The formation energy is relative to fcc Sr (ferromagnetic in r²SCAN, unlike the real metal; the moments lower that metal by about 8 meV per Sr atom), hcp Mg and fcc Pd (ferromagnetic in r²SCAN, unlike the real metal; the moments lower that metal by about 10 meV per Pd atom).", "Our list of phases has no other structure of this formula, so none was compared."], "values": {"formation_energy_eV_per_atom": -0.319, "energy_above_hull_meV_per_atom": 3, "cohesive_energy_eV_per_atom": 2.44, "band_gap_eV": 0.0, "states_at_fermi_level_per_eV_per_atom": 0.52, "unenhanced_sommerfeld_coefficient_mJ_per_K2_per_mol_of_atoms": 1.22, "density_g_per_cm3": 3.23, "volume_Å3_per_atom": 24.96, "magnetic_order": "none", "dimensions_of_bonding": 3, "is_polar": false, "nearest_neighbours_Å": {"Mg–Pd": 2.66, "Sr–Pd": 3.16}, "neighbours": {"Sr": "1 Pd at 3.16 Å and 12 Mg at 3.60 to 3.89 Å", "Mg1": "2 Pd at 2.66 Å (180° apart), 8 Mg (4 at 3.10 and 4 at 3.19 Å) and 2 Sr at 3.89 Å", "Mg2": "2 Pd at 2.81 Å, 8 Mg (2 at 3.03, 4 at 3.10 and 2 at 3.42 Å) and 2 Sr at 3.61 Å [distorted cuboctahedron]", "Mg3": "2 Pd at 2.81 Å, 6 Mg at 3.03 to 3.53 Å and 4 Sr (2 at 3.60 and 2 at 3.66 Å)", "Pd": "8 Mg (2 at 2.66 and 6 at 2.81 Å) and 1 Sr at 3.16 Å"}, "lowest_mixture_of_other_formulas": [{"formula": "Mg5Pd2", "space_group": "P6_3/mmc", "share_of_atoms": 0.467, "formation_energy_eV_per_atom": -0.468, "structure_is_from": "the Materials Project"}, {"formula": "SrMg2", "space_group": "P6_3/mmc", "share_of_atoms": 0.4, "formation_energy_eV_per_atom": -0.111, "structure_is_from": "the Materials Project"}, {"formula": "SrMg2Pd", "space_group": "Cmcm", "share_of_atoms": 0.133, "formation_energy_eV_per_atom": -0.445, "structure_is_from": "the Materials Project"}], "energy_above_that_mixture_meV_per_atom": 3}, "structure": {"cell": {"a": 8.824, "b": 4.324, "c": 7.85}, "sites": [["Sr", "2e", 0.25, 0, 0.4075], ["Mg", "2a", 0, 0, 0], ["Mg", "2f", 0.25, 0.5, 0.0388], ["Mg", "4j", 0.0674, 0.5, 0.7117], ["Pd", "2e", 0.25, 0, 0.8104]], "relaxed_in": "r²SCAN", "before_relaxation": {"source": "a calculated one from the Open Quantum Materials Database", "space_group": "Pmma", "cell": {"a": 8.914, "b": 4.283, "c": 7.836}, "sites": [["Sr", "2e", 0.25, 0, 0.4056], ["Mg", "2a", 0, 0, 0], ["Mg", "2f", 0.25, 0.5, 0.0411], ["Mg", "4j", 0.0656, 0.5, 0.7081], ["Pd", "2e", 0.25, 0, 0.8104]]}}, "notes_on_the_results": {"notes": ["The relaxed crystal is itself among the listed phases, one from OQMD.", "No moments survive from a start with parallel spins."]}, "run_times": {"relaxation_and_ground_state": ["The learned potential PET-MAD, first guess at the structure, which DFT may not use (12 atoms): 15 s on 4 vCPUs (AMD EPYC).", "r²SCAN single point, 4 runs (12 atoms): from 8 s (108 k-points, light settings) to 31 s (320 k-points) on 4 vCPUs, summing to 82 s.", "r²SCAN relaxation (12 atoms, 144 k-points, 5 steps): 34 s on 4 vCPUs (Intel Xeon 6975P-C).", "r²SCAN relaxation (12 atoms, 320 k-points, 4 steps): 11 s on 16 vCPUs (AMD EPYC).", "r²SCAN single point with band energies (12 atoms, 160 k-points, bands at 156 k-points): 23 s on 4 vCPUs (Intel Xeon 6975P-C).", "Together these used 13 vCPU-minutes."]}}